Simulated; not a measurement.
{"material": "amorphous Zn₆₁Sn₃₉ oxide", "family": "amorphous oxide semiconductors", "design": {"base": "Zn", "second": "Sn", "second_percent": 39, "third": null, "third_percent": 0, "fourth": null, "fourth_percent": 0}, "nominal_atomic_percent": {"O": 58.16, "Sn": 16.32, "Zn": 25.52}, "method": "One cell of this glass, which learned potentials quenched from the melt and DFT then relaxed. One cell's values scatter about the glass's. Springs kept the hot anions from pairing. So fast a quench leaves more disorder than a real glass has, and the composition may really crystallise or unmix. VASP then calculated the cells in r²SCAN+rVV10 at one k-point, without spin. A cell counts as relaxed if no force is over 0.15 eV/Å. A learned potential proposes how the ions follow a strain or a field, and directions in which it slides are pinned. That can leave one cell's modulus a fifth too high. The moduli are Voigt's averages, an upper bound. Neighbours are counted within 1.32 times the cation's usual distance to its three nearest anions, and their means are over the cations. The mean bond length averages each kind of bond's median. The formation energy is from the elements' crystals and molecules, whose runs had their own cutoff and k-meshes, with no correction. The electrons' responses are plain r²SCAN's. The spectrum is of independent electrons on a finer mesh, with the empty bands raised by HSE06's shift. Tauc's line is fitted where α is 30,000 to 200,000 per cm, and no gap is given where it ends well below the cells' lowest transitions. The index is at 633 nm, from ε∞ in a finite field, with that spectrum's dispersion.", "check_against_measurements": {"summary": "Against measurements on dense films and bulk glasses of oxides and oxynitrides, this method's mean error, and its root-mean-square error in a change, were: density 1% low and 5% (45 cases); Young's modulus 18% low and 21% (29 cases); index 1% high and 3% (34 cases); dielectric constant κ 3% low and 37% (76 cases); Tauc gap 13% low and 23% (31 cases, and 1 with no value). Over amorphous materials of all sorts, they were 1% high and 2% for 50 bond lengths, and 1% high and 13% for 53 coordination numbers. No formation energy or thermal conductivity was compared.", "properties": {"density": {"bar": "met", "least_change_taken_as_resolved": "12%"}, "Young's modulus": {"bar": "missed, with an error in a change of 21% (23% among films), against a bar of 11% and 64% for predicting no change", "least_change_taken_as_resolved": "26%"}, "refractive index": {"bar": "missed, with an error in a change of 4.1% among films, against a bar of 3.5% and 19% for predicting no change", "least_change_taken_as_resolved": "7%"}, "dielectric constant κ": {"bar": "missed, with an error in a change of 37% (45% among films), against a bar of 15% and 90% for predicting no change", "least_change_taken_as_resolved": "57%"}, "mean bond length": {"bar": "missed, with an error in a change of 2.7% among films, against a bar of 2% and 22% for predicting no change", "least_change_taken_as_resolved": "4%"}, "mean coordination number": {"bar": "missed, with an error in a change of 13% (15% among films), against a bar of 10% and 69% for predicting no change", "least_change_taken_as_resolved": "17%"}}}, "atoms_in_the_cell": {"O": 57, "Sn": 16, "Zn": 25}, "density_g_per_cm3": 6.29, "youngs_modulus_gpa": 120.094, "mean_coordination": 5.0, "mean_bond_length_angstrom": 2.028, "formation_energy_ev_per_atom": -1.682, "bulk_modulus_gpa": 124.496, "shear_modulus_gpa": 44.837, "failures": [], "structure_from_the_learned_potential": {"cubic_cell_side_angstrom": 10.582, "positions_angstrom": {"O": [[5.158, 9.837, 10.205], [2.074, 2.958, 0.088], [1.447, 9.358, 7.645], [2.702, 8.477, 1.781], [10.18, 1.665, 0.998], [8.43, 2.307, 3.706], [3.774, 3.688, 6.141], [10.392, 4.972, 4.081], [8.328, 4.126, 5.864], [2.67, 3.831, 2.72], [9.487, 1.474, 6.181], [8.312, 7.538, 5.312], [3.058, 4.631, 8.983], [4.761, 1.565, 0.803], [3.61, 7.98, 9.031], [2.034, 0.463, 2.283], [0.644, 2.254, 3.732], [5.952, 6.151, 8.609], [2.386, 10.181, 10.348], [1.714, 1.284, 6.27], [5.083, 6.163, 3.054], [7.762, 8.364, 9.857], [0.417, 4.03, 6.5], [7.736, 0.008, 1.552], [5.386, 3.447, 8.51], [3.743, 1.43, 4.588], [8.009, 7.917, 2.517], [4.434, 8.243, 5.046], [7.976, 5.661, 0.343], [7.998, 3.424, 8.573], [5.843, 1.23, 6.393], [10.038, 10.078, 3.657], [7.069, 10.171, 4.702], [10.382, 0.978, 9.047], [5.308, 7.192, 0.769], [2.489, 6.19, 4.235], [2.349, 5.982, 0.925], [0.783, 7.281, 6.08], [7.583, 0.89, 9.182], [10.561, 9.195, 0.843], [3.244, 6.408, 6.683], [8.911, 6.4, 7.886], [5.877, 5.574, 6.001], [9.391, 9.425, 7.146], [10.299, 3.915, 9.31], [7.836, 5.234, 3.081], [3.797, 10.068, 6.737], [4.957, 9.756, 2.662], [5.802, 3.099, 3.711], [0.179, 4.522, 1.37], [0.2, 7.173, 2.809], [6.43, 8.703, 7.498], [3.581, 1.443, 8.569], [0.55, 6.745, 9.552], [1.906, 9.392, 4.475], [7.696, 2.931, 0.727], [5.135, 4.152, 0.515]], "Sn": [[1.315, 4.826, 10.135], [0.915, 9.049, 2.622], [9.377, 4.494, 7.571], [1.886, 0.817, 4.285], [2.532, 8.317, 6.133], [5.58, 7.946, 9.551], [5.583, 9.655, 5.948], [3.752, 1.717, 6.622], [9.849, 3.079, 4.944], [1.406, 5.432, 2.761], [4.495, 5.084, 7.56], [3.929, 2.913, 9.937], [9.065, 2.25, 9.952], [0.185, 0.37, 7.229], [9.109, 6.613, 3.793], [3.753, 10.332, 1.195]], "Zn": [[6.854, 1.643, 4.618], [1.272, 2.586, 1.82], [7.97, 9.696, 8.432], [6.816, 4.531, 4.613], [9.174, 0.957, 2.547], [6.007, 2.93, 1.807], [6.484, 0.549, 0.191], [4.378, 6.188, 4.857], [10.556, 7.749, 7.733], [8.939, 9.434, 5.178], [6.826, 9.466, 2.858], [4.274, 7.942, 2.892], [6.697, 4.619, 9.838], [1.528, 5.49, 5.865], [4.205, 5.601, 1.362], [0.668, 0.282, 0.061], [2.207, 7.789, 10.414], [9.089, 6.765, 9.867], [3.898, 3.382, 4.076], [7.208, 6.832, 6.86], [6.788, 6.489, 1.811], [8.673, 8.946, 0.935], [6.732, 2.133, 7.854], [3.303, 9.951, 8.691], [8.823, 4.337, 1.578]]}}, "structure_relaxed_by_dft": {"cubic_cell_side_angstrom": 10.548, "positions_angstrom": {"O": [[5.143, 9.816, 10.169], [2.056, 2.935, 0.079], [1.435, 9.32, 7.62], [2.71, 8.442, 1.796], [10.147, 1.658, 0.988], [8.405, 2.318, 3.68], [3.743, 3.681, 6.123], [10.374, 4.954, 4.075], [8.307, 4.142, 5.837], [2.675, 3.83, 2.695], [9.438, 1.483, 6.176], [8.263, 7.515, 5.304], [3.04, 4.618, 8.958], [4.729, 1.562, 0.811], [3.607, 7.943, 8.974], [2.028, 0.47, 2.261], [0.654, 2.26, 3.73], [5.933, 6.121, 8.598], [2.376, 10.092, 10.31], [1.695, 1.292, 6.249], [5.093, 6.111, 3.044], [7.743, 8.323, 9.819], [0.427, 3.999, 6.488], [7.709, 0.009, 1.551], [5.358, 3.421, 8.476], [3.73, 1.421, 4.567], [7.999, 7.883, 2.512], [4.429, 8.203, 5.031], [7.96, 5.625, 0.354], [7.968, 3.42, 8.531], [5.816, 1.226, 6.369], [10.027, 10.063, 3.654], [7.055, 10.14, 4.689], [10.368, 0.988, 9.011], [5.302, 7.201, 0.781], [2.497, 6.186, 4.215], [2.334, 5.981, 0.914], [0.75, 7.262, 6.018], [7.571, 0.891, 9.151], [10.532, 9.146, 0.829], [3.204, 6.386, 6.675], [8.877, 6.389, 7.865], [5.852, 5.546, 6.002], [9.353, 9.394, 7.118], [10.266, 3.906, 9.277], [7.827, 5.207, 3.083], [3.769, 10.042, 6.699], [4.943, 9.741, 2.682], [5.782, 3.075, 3.707], [0.176, 4.501, 1.369], [0.202, 7.149, 2.8], [6.393, 8.677, 7.482], [3.549, 1.435, 8.548], [0.542, 6.727, 9.508], [1.909, 9.359, 4.462], [7.657, 2.902, 0.716], [5.116, 4.147, 0.513]], "Sn": [[1.308, 4.814, 10.107], [0.919, 9.013, 2.611], [9.349, 4.492, 7.543], [1.876, 0.81, 4.268], [2.516, 8.279, 6.113], [5.565, 7.925, 9.514], [5.56, 9.628, 5.924], [3.728, 1.714, 6.603], [9.815, 3.073, 4.927], [1.41, 5.42, 2.748], [4.472, 5.074, 7.542], [3.913, 2.903, 9.911], [9.042, 2.248, 9.908], [0.181, 0.363, 7.201], [9.09, 6.59, 3.8], [3.745, 10.287, 1.196]], "Zn": [[6.833, 1.624, 4.592], [1.269, 2.576, 1.822], [7.94, 9.669, 8.403], [6.777, 4.518, 4.596], [9.143, 0.956, 2.535], [5.98, 2.926, 1.81], [6.465, 0.569, 0.194], [4.374, 6.162, 4.842], [10.501, 7.721, 7.689], [8.91, 9.404, 5.156], [6.807, 9.418, 2.853], [4.277, 7.904, 2.895], [6.686, 4.594, 9.805], [1.518, 5.461, 5.837], [4.19, 5.609, 1.341], [0.679, 0.282, 0.059], [2.17, 7.806, 10.353], [9.072, 6.735, 9.852], [3.88, 3.378, 4.063], [7.172, 6.81, 6.854], [6.775, 6.448, 1.808], [8.639, 8.92, 0.926], [6.717, 2.12, 7.815], [3.313, 9.924, 8.655], [8.79, 4.285, 1.604]]}}, "run_times": ["melt and quench on the learned potential PET-MAD-S 1.6 (with VASP's single points, to correct its pressure), 6 runs (98 atoms): 2,472 to 4,086 s each on 16 vCPUs (AMD EPYC, Intel Xeon).", "r²SCAN+rVV10 relaxation in VASP, 6 runs (98 atoms): 671 to 2,351 s each on 16 vCPUs (AMD EPYC, Intel Xeon).", "r²SCAN response to a field in VASP, 4 runs (98 atoms): 1,391 to 4,835 s each on 16 vCPUs (AMD EPYC, Intel Xeon).", "r²SCAN+rVV10 force constants in VASP, 4 runs (98 atoms): 1,527 to 6,113 s each on 16 vCPUs (AMD EPYC).", "r²SCAN+rVV10 elastic constants in VASP, 6 runs (98 atoms): 2,674 to 4,249 s each on 16 vCPUs (AMD EPYC, Intel Xeon).", "HSE06 levels in VASP, 4 runs (98 atoms): 234 to 371 s each on 16 vCPUs (AMD EPYC, Intel Xeon).", "r²SCAN optical spectrum in VASP, 4 runs (98 atoms): 1,458 to 1,722 s each on 16 vCPUs (AMD EPYC, Intel Xeon)."]}